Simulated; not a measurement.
{"formula": "CsCaI2Br", "space_group": "P4/mmm", "property": "spin–orbit splittings at the band edges", "method": {"name": "r²SCAN with spin–orbit coupling", "program": "dft", "known_error": "In our tests on 11 semiconductors with no atom heavier than tellurium, r²SCAN's split-off energies were typically 5% under the measured ones (in Carrier and Wei, arXiv:cond-mat/0403409), while its gaps are usually too narrow, and its spin splittings have had only one test against measurement (Sakano et al., arXiv:1205.3005)."}, "notes": ["The bands, and so the gap, were made self-consistent with spin–orbit coupling, with no atom moved.", "The crystal has an inversion, which with time reversal keeps every level twofold, so no band's spins are split.", "The remaining notes are on the crystal's structure and ground state.", "The gap of a halide in r²SCAN+rVV10 is typically 25 to 35% too narrow, by our tests.", "With spin–orbit coupling a gap in r²SCAN+rVV10 is usually too narrow, so it needn't be nearer the real one than the gap without."], "values": {"r²SCAN_gap_without_the_coupling_eV": 4.28, "r²SCAN_gap_with_the_coupling_eV": 4.09, "valence_top_at": "A", "conduction_bottom_at": "Γ", "valence_spin_splitting_meV": 0, "valence_spin_splitting_coefficient_α_eV_Å": 0, "conduction_spin_splitting_meV": 0, "conduction_spin_splitting_coefficient_α_eV_Å": 0}, "structure": {"cell": {"a": 6.144, "c": 5.616}, "sites": [["Cs", "1a", 0, 0, 0], ["Ca", "1d", 0.5, 0.5, 0.5], ["I", "2e", 0, 0.5, 0.5], ["Br", "1c", 0.5, 0.5, 0]], "relaxed_in": "r²SCAN+rVV10", "starting_structure": "a calculated one, made by putting other elements into a structure from the Materials Project or the Crystallography Open Database and relaxing it with the learned potential PET-OMat"}, "ground_state": {"method": "r²SCAN+rVV10", "program": "dft", "energy_above_hull_meV_per_atom": 22, "magnetic_order": "none"}, "notes_on_the_results": {"notes": ["Without the coupling, the valence edge at A has three levels within 158 meV. With it, the second pair of levels there lies 231 meV lower than the first, and the third 569 meV lower. The closest fit to one threefold level has a split-off energy of 434 meV. That doesn't count as a value, since the fit misses one of the levels by 58 meV.", "Without the coupling, the conduction edge isn't a threefold level that lies clear of the other bands, so it gets no split-off energy."]}, "run_times": {"this_property": ["r²SCAN single point, 2 runs (5 atoms): 7 s (48 k-points) and 8 s (180 k-points) on 4 vCPUs (Intel Xeon).", "r²SCAN single point with band energies, 2 runs (5 atoms, 48 k-points): 7 s (bands at 6 k-points) and 16 s (bands at 55 k-points) on 4 vCPUs (Intel Xeon).", "r²SCAN+SOC single point with band energies (5 atoms, 48 k-points, with a search for the band edges over many further k-points): 14 s on 16 vCPUs (Intel Xeon).", "Together these used 6.3 vCPU-minutes."]}}